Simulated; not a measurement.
{"formula": "CsLaZnTe3", "space_group": "Cmcm", "property": "Bader charges", "method": {"name": "r²SCAN+rVV10, with Bader's analysis of the density", "program": "our DFT code", "known_error": "In our tests on over 100 crystals, our DFT code's and VASP's mean charges of an element differed by 0.01 e in the median, and by about 0.3 e at most, in perchlorates, where our DFT code's match a calculation with all the electrons."}, "notes": ["A Bader charge is not an oxidation state: in a salt it's usually smaller, and in an alloy it also counts how the atoms share the space.", "Our own script averages the atoms' charges, and gives any maximum of the density on a bond between two like atoms of a non-metal or metalloid to those atoms.", "The values leave out spin–orbit coupling.", "The remaining notes are on the crystal's structure and ground state.", "The gap in r²SCAN+rVV10 is typically 20 to 30% too narrow, by our tests.", "With spin–orbit coupling a gap in r²SCAN+rVV10 is usually too narrow, so it needn't be nearer the real one than the gap without."], "structure": {"cell": {"a": 4.548, "b": 16.606, "c": 12.138}, "sites": [["Cs", "4c", 0, 0.2582, 0.25], ["La", "4a", 0, 0, 0], ["Zn", "4c", 0, 0.5414, 0.25], ["Te", "4c", 0, 0.9426, 0.25], ["Te", "8f", 0, 0.3723, 0.5671]], "relaxed_in": "r²SCAN+rVV10", "starting_structure": "a measured one from the Crystallography Open Database"}, "values": {"mean_charges_e": {"Cs": 0.79, "La": 1.75, "Zn": 0.52, "Te": -1.02}, "mean_basin_volumes_Å3": {"Cs": 39.9, "La": 23.1, "Zn": 17.3, "Te": 49.6}}, "ground_state": {"method": "r²SCAN+rVV10", "program": "our DFT code", "energy_above_hull_meV_per_atom": 0, "magnetic_order": "none"}, "run_times": {"this_property": ["Our DFT code, r²SCAN+rVV10 single point with Bader charges (12 atoms, 96 k-points): 41 s on 4 vCPUs (AMD EPYC)."]}}